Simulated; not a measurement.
{"formula": "CoRuRh2", "space_group": "Pmmm", "property": "orbital make-up of the electronic states", "method": {"name": "r²SCAN, with Löwdin's projections of the states", "program": "our DFT code", "known_error": "In our tests on 61 crystals, our DFT code and VASP agreed within 0.05 eV on a centre and 1 point on a share nine times in ten, but another choice of orbitals often changes a share by 10 to 60% of itself, and typically moves a centre by 0.1 eV, or by 0.3 for an early metal's d and 0.7 for a metal's p."}, "notes": ["Our DFT code projects the states on free atoms' orbitals, made orthogonal by Löwdin's method, and our own script averages over energy, so counts and shares are approximate.", "A shell's centre is the mean energy of the middle 80% of its filled states, over all its element's atoms, and its marks are the means around their 10% and 90% points. Its count includes its share of the bonds, so a formally empty shell has one too.", "Energies are from the Fermi level, and states are counted down to −12 eV. A shell may have gaps between its marks, so its centre is a mean and needn't be a level. Weight in a distant band can pull a mark far out, and the centre too.", "Densities of states are of both spins, and are converged to about 5%, except beside narrow peaks and in dips. Those at the Fermi level are averaged over about 0.1 eV, so beside a steep edge they take in its tail.", "The rest of the states lies in shells that aren't named, such as most elements' outer s, or in no orbital, as between the atoms. Most metals' empty p shells aren't projected on, so their neighbours' counts and shares take in part of that weight.", "The remaining notes are on the crystal's structure and ground state.", "r²SCAN puts the magnetic metals Cr, Fe and Co too low in energy beside many of their compounds, so one that has been made can seem unstable, most of all where that element is among its competing phases.", "r²SCAN can give a metal moments that are too large, or that the real one lacks, and can choose the wrong order."], "values": {"filled_shells": {"Co 3d": {"electrons_per_atom": 7.6, "centre_eV": -2.71, "lower_mark_eV": -4.9, "upper_mark_eV": -0.6}, "Ru 4d": {"electrons_per_atom": 7.2, "centre_eV": -3.16, "lower_mark_eV": -5.6, "upper_mark_eV": -0.6}, "Rh 4d": {"electrons_per_atom": 8.2, "centre_eV": -3.25, "lower_mark_eV": -5.6, "upper_mark_eV": -0.9}}, "states_at_the_fermi_level_per_eV_per_atom": 1.01, "mean_states_per_eV_per_atom_in_ranges_from_the_fermi_level": {"−1.5 to 0 eV": 1.23, "−0.3 to 0 eV": 1.03, "0 to 0.3 eV": 1.11, "0 to 1.5 eV": 1.2}, "shares_at_the_fermi_level_percent": {"Rh 4d": 35, "Ru 4d": 29, "Co 3d": 28, "the rest": 8}, "states_at_the_fermi_level_per_eV_per_atom_of_its_element": {"Co 3d": 1.14, "Ru 4d": 1.19, "Rh 4d": 0.7}}, "structure": {"cell": {"a": 2.66, "b": 3.741, "c": 5.254}, "sites": [["Co", "1a", 0, 0, 0], ["Ru", "1c", 0, 0, 0.5], ["Rh", "2t", 0.5, 0.5, 0.2458]], "relaxed_in": "r²SCAN", "starting_structure": "a calculated one from the Alexandria database"}, "ground_state": {"method": "r²SCAN", "program": "our DFT code", "energy_above_hull_meV_per_atom": 92, "magnetic_order": "antiferromagnetic"}, "notes_on_the_results": {"notes": ["Within 1.5 eV of the Fermi level the density of states, per eV and atom and averaged over about 0.1 eV, is highest (1.54) at +0.90 eV. Within 1.5 eV of the Fermi level it is lowest (0.48) at the upper end of that range."]}, "run_times": {"this_property": ["Our DFT code, r²SCAN single point with density of states (8 atoms, 520 k-points, 3,150-point k-mesh for the density of states, spin-polarised): 77 s on 16 vCPUs (Intel Xeon)."]}}